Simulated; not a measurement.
{"film": "Mo", "face": "Mo(110)", "precursor": "MoCp(CO)2(NO)", "co_reactants": ["CH3OH"], "abbreviations": {"CpH": "cyclopentadiene, C5H6", "Cp": "cyclopentadienyl, C5H5"}, "about": "A calculated cycle of thermal atomic layer deposition (ALD), in growth on one face of the film itself, so it says nothing of nucleation on another material. Its values are calculated, and use a measurement only where they say so. The precursor and the process may never have been tried, and volatility wasn't calculated. * marks an adsorbed species, (g) a gas and (s) a solid. Formulas show which atoms are joined, and no multiple bonds.", "caveat": "In rev-vdW-DF2's tests of this slab with Cl, CO and an adatom, a finer k-mesh than the energies' moved an energy of adsorption by up to 0.03 eV (1.5%), a wider cell (where the site was the same) by 0.02 eV (0.8%), and more held layers by 0.02 eV (0.9%), where the percentages are of those energies' mean size. ", "series": ["Thermal ALD on Mo(110) with CH3OH, in which the metal's precursor changes", "Thermal ALD on Mo(110) from MoCp(CO)2(NO), in which the co-reactant changes", "Thermal ALD from MoCp(CO)2(NO) and CH3OH, in which the film or its face changes"], "conditions": "MoCp(CO)2(NO) at 10 Pa for 2 s, then CH3OH at 100 Pa for 10 s, each followed by 5 s in vacuum.", "method": {"slab": "The slab was cut from the crystal at rev-vdW-DF2's lattice (a = 3.149 Å), and is 6.7 Å thick, with its lowest 50% of atoms held.", "dft": "Plane-wave PAW DFT in our DFT code. Each adsorbed fragment and each step was calculated alone on a slab about 11 to 14 Å wide. Learned potentials proposed poses and paths, and rev-vdW-DF2 gave the structures and the adsorbates' harmonic vibrations. r²SCAN+rVV10, optB88-vdW and RPBE are single points on those. optB88-vdW is close kin to rev-vdW-DF2, so their agreement shows little. RPBE has no dispersion, and can leave a molecule unbound on those structures, which acts as a false barrier to its landing, so its kinetics means little for bulky precursors.", "network": "The steps were listed by rule: the loss of each ligand, the scissions of small fragments, chosen transfers of H and of ligands, and the ways to volatile products. A step outside that list may be faster. A metal complex or silane that any of our cycles doses is taken only in the pose in which it lands, even where a step makes it on the face. Some have a form that is lower by 0.2 to about 2 eV, so such a step can be far too slow. A larger ligand breaks down only by the one or two routes that a rough search with the learned potential PET-MAD found easiest, and takes H in one order. That choice matters: for one Ru precursor, adding other cycles' carbon fragments cut the growth 7 to 600 times, and the precursor's own deposition thousands of times.", "rates": "Harmonic transition-state theory, on the adsorbates' own modes less a saddle's lowest, with those under 50 cm⁻¹ raised to that, and ideal gases with their full entropy. There's no tunnelling, and equivalent paths count once. Diffusion and a molecule's landing in its adsorbed state are assumed to have no barrier. An atom joins or leaves a solid, with no barrier, as a bare adatom. On a flat face a lone one usually lies well above the solid, so the last ligand may leave more easily at a real step or island. A metal atom can also do so with one of the face's O, as at a kink, and in a further run with one halogen. Either can give etching, which may or may not be real. Where DFT's layers of a compound film's own elements, or of Al or Zn, gather into islands, atoms also pass straight between those and the solids, which can speed etching as well as growth, though a step's values are a lone adatom's. Other atoms first have to leave theirs.", "simulation": "Our own mean-field rate equations, with 15 sites a nm² and nothing fitted to measurements, ran from the clean face for up to 100 cycles. Residues can go on building up for thousands, so even a growth that isn't marked as still changing may later fall, or stop. By-products never return, one with a metal, Si or B but no C or H leaves no faster than its vapour pressure in that functional allows (where it isn't also a reactant, and the calculated solids and 100 Pa of O2 can make it up; RPBE's is often many powers of ten above the others', and can give false etching), and the face keeps its structure. In a cycle, residues stay on top and block the face, and a solid that their chemical potentials favour is only noted. The precursor was also run by itself, on the steps that all its cycles on this face share, and once more with its metal's carbides, nitrides, oxides and phosphides free to grow and one atomic layer of the film within reach. Any carbon of its own can also become graphite, with no barrier, in a third such run, and in no other. In those three its own O, and its N except on a nitride, are crowded as its other fragments are. No other solid has a surface of its own, so the model can miss the growth of an oxide that ends a real window. The cycles ended sooner only where they repeated exactly, or were very slow to integrate. Any others are marked as still changing if their deposit varied by over 5% plus 0.005 atoms a nm² in the last 30, unless they swing. A swing's mean can depend on the time steps. Bare foreign adatoms that are under 1e-20 a site name no solid, unless the face also holds islands of them, or bare carbon chains.", "crowding": "A fragment's binding weakens as in DFT's layers of it, or of one with the same two or more atoms other than H, and steeply beyond the densest, which a small cell can make too sharp for a large ligand. Any other, and NH3, is raised by the layer's spreading pressure times its van der Waals footprint, and if it's volatile by at most its binding. Any attraction in DFT's layers is left out, unless single atoms gather into islands. A gas with a calculated vapour pressure counts as volatile above 1e-4 Pa, a sharp switch that can itself start or stop the growth. Only this cycle's own layers lend their curves, so another cycle on this face may crowd the same fragment differently. A molecule that may lie on top of the layer takes almost no room, so one that evaporates slowly can pile up past a layer. A metal complex's saddle is raised as its reactants are, and any other by the mean of its two sides. There are no hydrogen bonds between unlike species, so NH3 and H2O are hindered too much. In 5678 of our rev-vdW-DF2 calculations of a fragment or a saddle in a layer of another, made after this rule was chosen, the mean rise was 0.52 eV, and 0.80 eV by this rule, whose mean error was 0.50 eV (77% of the rises' mean size). 40% of those layers were of O, CO, Cl or F, and 75% on pure metals. A full layer can jam, since a step's products need their whole size in it, which can give a false lack of growth. Growth can be very sensitive to those sizes: making one residue 7% smaller cut one cycle's a hundredfold, and giving fragments that differ only in H their own sizes, in place of one, moved some onsets by over 200 K, in several functionals alike. The model also assumes that H crowds only H, that bare metal atoms crowd only each other, that a co-reactant's own O, N, halogen, Si, B, Al or Zn species crowd only each other (but for O beside a halide or oxide precursor), and that all the rest crowd each other. In DFT's layers those groups do crowd each other. The assumption stands in for a real layer's defects and for reactions on top of it, so the groups' amounts can add up to more than a real face holds. One further run has a single group. Where a layer was calculated in two cells, and its lone fragment binds more strongly in the wider one than in the narrower, that gain is left out, as is any smaller repulsion."}, "checks_against_measurements": ["This model missed our pass mark against published processes (70% of each outcome right, and temperatures within 50 K, better than guessing their median and 75% in order). So did an earlier version, whose cases guided its changes. It ran at its own doses, on flat faces, and is fitted to no case, but wasn't built blind to any. Growth counted, self-limited or not, at any temperature that the paper tried, unless one foreign solid stayed favoured. The figures are rev-vdW-DF2's. Its new cases are too few for a pass. Of 6 processes that grew the metal, it grew it in 3, but all of those are just old cases with one more dose. In 6 that grew an oxide or a nitride, it grew no metal, but nothing else either. For 7 precursors, its temperatures of decomposition were a mean 219 K from the published ones (42% of the absolute temperature; +162 K with its sign), or 120 K (23%; +40 K) if their carbon can become graphite, against 85 K for guessing their median. Many of the published ones are only upper bounds, and one is disputed. On the old cases, which are no test of the changes, it grew the metal in 19 of the 24 that did (RPBE in 4, and rev-vdW-DF2 in 2 if every adsorbate crowds every other), and wrongly in 3 of the 11 that didn't. It was off by 78 K (16%; +58 K) in 18 lowest reported temperatures of growth, against 47 K for guessing, and by 267 K (50%; +255 K) in 8 of decomposition, or 126 K (24%; +37 K) with graphite, against 86 K. Temperatures outside 50 to 650 °C count as those ends, and without graphite 9 of the 15 precursors didn't decompose below 650 °C. Most of the processes that grew the metal burn the ligands of Ru, Rh or Ir, and none confirms the model's growth from a chloride, or of a silicide or an aluminide.", "Against the tabulated enthalpies of 26 whole reactions of 12 precursors (halides, carbonyls and RuO₄), for each molecule of precursor, the mean absolute error was 1.57 eV (47% of the mean size) in rev-vdW-DF2, 1.59 (47%) in r²SCAN+rVV10, 1.94 (57%) in optB88-vdW and 1.76 (52%) in RPBE. Every one was too far uphill in every method, so the methods' spread doesn't show this error. VASP repeated three of them in all but RPBE, and was a further 0.05 to 0.36 eV uphill (2% to 13% of the error). In rev-vdW-DF2, 93 differences between them of over 0.3 eV (5.1 on average) were 15% off, and 95% had the right sign. So rev-vdW-DF2 missed our pass mark (0.5 eV and 15%). For 3 that burn two precursors' ligands, the mean absolute error was 5.53 eV (8.9% of the mean size) in rev-vdW-DF2, 4.46 (7.1%) in r²SCAN+rVV10, 5.67 (9.1%) in optB88-vdW and 4.88 (7.8%) in RPBE. So rev-vdW-DF2 missed our pass mark (the same).", "Against 15 barriers of small molecules on Ru, Rh, Ir and NiAl, derived from measurements (three are those of functionals that match molecular beams, one of them RPBE), the mean absolute error was 0.41 eV (46% of the mean size) in rev-vdW-DF2, 0.50 (55%) in r²SCAN+rVV10, 0.35 (39%) in optB88-vdW and 0.16 (18%) in RPBE. On average rev-vdW-DF2 put the 7 from the gas 0.56 eV (77%) too low, the 5 splittings on the surface 0.29 eV (31%) too low and the 3 recombinations 0.28 eV (22%) too high. In rev-vdW-DF2, 29 differences between them of over 0.2 eV (0.87 on average) were 58% off, and 86% had the right sign. So rev-vdW-DF2 missed our pass mark (0.2 eV and 25%, with differences under 50% off and 85% right in sign). RPBE met it. Trends between faces are barely tested. No measured case had a halogen, a precursor or a large ligand, or was on Mo or a silicide.", "Against 9 binding energies of H, O and small molecules on Ru, Rh and Ir, derived from measurements, the mean absolute error was 0.33 eV (29% of the mean size) in rev-vdW-DF2, 0.49 (43%) in r²SCAN+rVV10, 0.33 (29%) in optB88-vdW and 0.29 (25%) in RPBE. In rev-vdW-DF2, all of them were too strong. RPBE's error is mostly that of NH₃ and two alkanes, which it binds too weakly or not at all. In rev-vdW-DF2, 7 differences between them of over 0.2 eV (0.61 on average) were 25% off, and 100% had the right sign. So rev-vdW-DF2 missed our pass mark (0.2 eV and 25%, with differences under 50% off and 85% right in sign). Trends between faces are barely tested. No measured case had a halogen, a precursor or a large ligand, or was on Mo or a compound."], "this_network": {"fragments": 87, "steps": {"with a saddle": 122, "with no saddle on their lowest proposed path": 4, "with an estimated top": 7}, "layers": 18}, "how_steps_are_given": "Each functional's list is the reaction energy and the barrier (electronic, in eV), and log10 of the rate constant per second at 200, 300 and 400 °C. All are for the bare face, and count from reactants that lie apart, so crowding changes them. A rate is the constant times each reactant's coverage, and a landing's is for one site at its dose's pressure. The bonds and the prefactor are rev-vdW-DF2's, and the prefactor goes with the electronic barrier at 300 °C. The lists of fastest steps rank only scissions, chosen transfers and desorption, and not additions or most other reverse steps, which may be faster.", "cycle": {"simulation": "rev-vdW-DF2's at 400 °C", "outcome": "no growth of Mo, with solid C favoured", "route": "A closed route for one unit of film, which doesn't run at any useful rate. It's pieced together from the commonest steps in any of that simulation's cycles, with a preference for taking up a co-reactant and for ordinary by-products.", "net": {"reaction": "MoCp(CO)2(NO)(g) + 5/2 CH3OH(g) → Mo(s) + CpH(g) + 9/2 HCHO(g) + NO(g)", "electronic energy, and free energy at 200, 300 and 400 °C with each gas at 1 bar, in eV": {"rev-vdW-DF2": [6.02, 3.48, 3.05, 2.62], "r²SCAN+rVV10": [6.33, 3.79, 3.36, 2.93], "optB88-vdW": [5.96, 3.42, 2.98, 2.55], "RPBE": [5.54, 3.0, 2.57, 2.14]}, "agreement": "The functionals agree on the sign at 300 °C, where they differ by up to 0.79 eV, or 26% of its mean size.", "by_other_methods": {"about": "Enthalpy at 298 K, partly from measurement. The gases and the solid's free atoms are in each method, in Gaussians, with rev-vdW-DF2's vibrations. The atoms condense by their elements' measured enthalpies of sublimation (CRC Handbook, 2000), and a compound forms from its elements in rev-vdW-DF2. It has no spin–orbit coupling, whose lowering of a heavy atom would put deposition further downhill. No rate or simulation uses it. Against the tabulated enthalpies of 12 reductions of gaseous halides and oxides by H₂, the mean absolute error was 0.46 eV (20% of the mean size) in ωB97M-V, 0.55 (23%) in ωB97M(2) and 0.35 (15%) in CCSD(T). So ωB97M-V missed our pass mark (0.5 eV and 15%). On the 26 reactions by which the slabs' methods were checked, the mean absolute error was 0.72 eV (21% of the mean size) in ωB97M-V, 0.85 (25%) in ωB97M(2) and 0.32 (9.4%) in CCSD(T). On the 3 that burn ligands, the mean absolute error was 1.68 eV (2.7% of the mean size) in ωB97M-V, 1.68 (2.7%) in ωB97M(2) and 0.32 (2.1%) in CCSD(T) (on the 1 that gave a value). No scored case had Rh or Ir.", "enthalpy_at_25_°C_eV": {"CCSD(T)": 4.65, "ωB97M-V": 3.98, "ωB97M(2)": 5.12}}}, "doses": [{"dose": "MoCp(CO)2(NO)", "sum": "MoCp(CO)2(NO)(g) + N* → MoCpN(CO)2* + NO(g)", "steps": [{"step": "MoCp(CO)2(NO)(g) → MoCp(CO)2(NO)*", "rev-vdW-DF2": [-6.14, 0.0, 3.7, 3.7, 3.6], "r²SCAN+rVV10": [-6.77, 0.0, 3.7, 3.7, 3.6], "optB88-vdW": [-5.96, 0.0, 3.7, 3.7, 3.6], "RPBE": [-3.51, 0.0, 3.7, 3.7, 3.6]}, {"step": "MoCp(CO)2(NO)* → MoCp(CO)2* + NO*", "rev-vdW-DF2": [-0.37, 0.52, 7.4, 8.3, 9.0], "r²SCAN+rVV10": [-0.49, 0.51, 7.4, 8.4, 9.0], "optB88-vdW": [-0.37, 0.53, 7.2, 8.2, 8.9], "RPBE": [-0.38, 0.55, 7.0, 8.0, 8.7], "bonds_at_the_saddle": "Mo–O 2.92 Å", "log10_prefactor": 12.8}, {"step": "MoCp(CO)2* + N* → MoCpN(CO)2*", "rev-vdW-DF2": [-0.31, 0.61, 5.9, 7.0, 7.8], "r²SCAN+rVV10": [-0.23, 0.71, 4.8, 6.2, 7.1], "optB88-vdW": [-0.27, 0.63, 5.7, 6.9, 7.7], "RPBE": [-0.21, 0.61, 6.0, 7.1, 7.9], "bonds_at_the_saddle": "Mo–N 3.02 Å", "log10_prefactor": 12.4}, {"step": "NO* → NO(g)", "rev-vdW-DF2": [3.82, 3.82, -23.5, -16.5, -11.5], "r²SCAN+rVV10": [3.96, 3.96, -24.9, -17.7, -12.6], "optB88-vdW": [3.8, 3.8, -23.2, -16.2, -11.4], "RPBE": [2.97, 2.97, -14.3, -8.9, -5.1], "log10_prefactor": 17.2}]}, {"dose": "CH3OH", "sum": "MoCpN(CO)2* + 5/2 CH3OH(g) → Mo(s) + CpH(g) + 9/2 HCHO(g) + N*", "steps": [{"step": "MoCpN(CO)2* → MoCpN(CO)* + CO*", "rev-vdW-DF2": [0.58, 1.05, 2.3, 4.2, 5.6], "r²SCAN+rVV10": [0.51, 1.08, 2.0, 4.0, 5.4], "optB88-vdW": [0.52, 1.01, 2.7, 4.6, 5.9], "RPBE": [0.33, 0.98, 3.0, 4.9, 6.1], "bonds_at_the_saddle": "Mo–C 2.70 Å", "log10_prefactor": 13.5}, {"step": "MoCpN(CO)* → MoCpN* + CO*", "rev-vdW-DF2": [0.7, 0.82, 4.5, 6.0, 7.1], "r²SCAN+rVV10": [0.72, 0.92, 3.4, 5.2, 6.4], "optB88-vdW": [0.74, 0.75, 5.2, 6.7, 7.7], "RPBE": [0.97, 0.97, 4.1, 5.8, 7.0], "bonds_at_the_saddle": "Mo–C 2.83 Å", "log10_prefactor": 13.2}, {"step": "MoCpN* → Mo(Cp)* + N*", "rev-vdW-DF2": [0.36, 0.99, 2.7, 4.6, 5.8], "r²SCAN+rVV10": [0.37, 1.02, 2.4, 4.3, 5.6], "optB88-vdW": [0.39, 0.96, 3.0, 4.8, 6.1], "RPBE": [0.41, 0.93, 3.3, 5.1, 6.3], "bonds_at_the_saddle": "Mo–N 3.02 Å", "log10_prefactor": 13.3}, {"step": "Mo(Cp)* → Mo* + (Cp)*", "rev-vdW-DF2": [-0.03, 0.15, 11.0, 11.3, 11.5], "r²SCAN+rVV10": [-0.05, 0.18, 10.7, 11.1, 11.3], "optB88-vdW": [-0.07, 0.11, 11.4, 11.7, 11.9], "RPBE": [-0.12, 0.11, 11.4, 11.6, 11.8], "bonds_at_the_saddle": "Mo–C 3.27 Å", "log10_prefactor": 12.6}, {"step": "CH3OH(g) → CH3OH*", "times": "5/2", "rev-vdW-DF2": [-0.84, 0.0, 5.2, 5.1, 5.1], "r²SCAN+rVV10": [-0.96, 0.0, 5.2, 5.1, 5.1], "optB88-vdW": [-0.87, 0.0, 5.2, 5.1, 5.1], "RPBE": [-0.27, 0.0, 4.4, 4.1, 4.0]}, {"step": "CH3OH* → CH3O* + H*", "times": "5/2", "rev-vdW-DF2": [-1.57, 0.25, 11.6, 11.7, 11.9], "r²SCAN+rVV10": [-1.69, 0.25, 11.5, 11.7, 11.8], "optB88-vdW": [-1.58, 0.28, 11.2, 11.4, 11.6], "RPBE": [-1.29, 0.41, 9.8, 10.3, 10.6], "bonds_at_the_saddle": "O–H 1.18 Å", "log10_prefactor": 13.9}, {"step": "CH3O* → HCHO* + H*", "times": "5/2", "rev-vdW-DF2": [-0.23, 0.88, 5.1, 6.4, 7.4], "r²SCAN+rVV10": [-0.32, 0.88, 5.0, 6.3, 7.3], "optB88-vdW": [-0.11, 0.96, 4.1, 5.7, 6.7], "RPBE": [-0.08, 0.97, 4.0, 5.6, 6.6], "bonds_at_the_saddle": "C–H 1.55 Å", "log10_prefactor": 14.1}, {"step": "(Cp)* + H* → CpH*", "rev-vdW-DF2": [0.68, 0.93, 3.5, 5.2, 6.4], "r²SCAN+rVV10": [0.73, 0.98, 2.9, 4.7, 6.0], "optB88-vdW": [0.66, 0.98, 3.0, 4.7, 6.0], "RPBE": [0.63, 0.95, 3.3, 5.0, 6.2], "bonds_at_the_saddle": "C–H 1.48 Å", "log10_prefactor": 13.3}, {"step": "CpH* → CpH(g)", "rev-vdW-DF2": [2.52, 2.52, -8.9, -4.2, -0.9], "r²SCAN+rVV10": [2.81, 2.81, -12.0, -6.7, -3.1], "optB88-vdW": [2.36, 2.36, -7.2, -2.8, 0.3], "RPBE": [1.12, 1.12, 6.1, 8.1, 9.6], "log10_prefactor": 18.0}, {"step": "CO* + H* → HCO*", "times": "2", "rev-vdW-DF2": [0.12, 0.79, 4.4, 5.9, 6.9], "r²SCAN+rVV10": [0.16, 0.85, 3.7, 5.3, 6.4], "optB88-vdW": [0.1, 0.81, 4.2, 5.7, 6.8], "RPBE": [0.27, 0.8, 4.3, 5.8, 6.8], "bonds_at_the_saddle": "C–H 1.42 Å", "log10_prefactor": 12.8}, {"step": "HCO* + H* → HCHO*", "times": "2", "rev-vdW-DF2": [0.46, 0.87, 3.9, 5.5, 6.7], "r²SCAN+rVV10": [0.49, 0.93, 3.2, 5.0, 6.2], "optB88-vdW": [0.44, 0.88, 3.8, 5.4, 6.6], "RPBE": [0.42, 0.84, 4.1, 5.7, 6.9], "bonds_at_the_saddle": "C–H 1.62 Å", "log10_prefactor": 13.1}, {"step": "HCHO* → HCHO(g)", "times": "9/2", "rev-vdW-DF2": [2.39, 2.39, -7.8, -3.4, -0.4], "r²SCAN+rVV10": [2.68, 2.68, -10.8, -5.9, -2.5], "optB88-vdW": [2.33, 2.33, -7.1, -2.9, 0.0], "RPBE": [1.57, 1.57, 1.0, 3.8, 5.8], "log10_prefactor": 17.6}, {"step": "Mo* → Mo(s)", "reaction_energy_eV": {"rev-vdW-DF2": -1.12, "r²SCAN+rVV10": -1.18, "optB88-vdW": -1.03, "RPBE": -0.99}}]}]}, "competing_reactions": {"fastest_steps_of_each_reactant_and_ligand": {"MoCp(CO)2(NO)*": [{"step": "MoCp(CO)2(NO)* → MoCpN(CO)2* + O*, with no saddle by assumption", "note": "Many starts of MoCp(CO)2(NO)* fell apart as they relaxed on the learned potential PET-MAD, so the simulation lets it split and rejoin with no saddle, beside any path that has one. DFT didn't test that.", "reaction_energy_eV": {"rev-vdW-DF2": -3.84, "r²SCAN+rVV10": -4.08, "optB88-vdW": -3.86, "RPBE": -3.71}}, {"step": "MoCp(CO)2(NO)* → MoCp(CO)(NO)* + CO*", "rev-vdW-DF2": [-0.04, 0.55, 7.5, 8.5, 9.2], "r²SCAN+rVV10": [-0.13, 0.54, 7.6, 8.6, 9.3], "optB88-vdW": [-0.08, 0.53, 7.6, 8.6, 9.3], "RPBE": [-0.17, 0.59, 7.0, 8.1, 8.9], "bonds_at_the_saddle": "Mo–C 2.58 Å", "log10_prefactor": 13.3}, {"step": "MoCp(CO)2(NO)* → MoCp(CO)2* + NO*", "values": "as above"}, {"step": "MoCp(CO)2(NO)* → MoCp(CO)2(NO)(g)", "rev-vdW-DF2": [6.14, 6.14, -44.8, -33.3, -25.3], "r²SCAN+rVV10": [6.77, 6.77, -51.5, -38.9, -30.0], "optB88-vdW": [5.96, 5.96, -42.8, -31.7, -23.9], "RPBE": [3.51, 3.51, -16.7, -10.2, -5.6], "log10_prefactor": 20.7}], "CH3OH*": [{"step": "CH3OH* → CH3O* + H*", "values": "as above"}, {"step": "CH3OH* → CH3OH(g)", "rev-vdW-DF2": [0.84, 0.84, 7.7, 9.1, 10.0], "r²SCAN+rVV10": [0.96, 0.96, 6.4, 8.0, 9.1], "optB88-vdW": [0.87, 0.87, 7.4, 8.8, 9.8], "RPBE": [0.27, 0.27, 13.0, 13.1, 13.1], "log10_prefactor": 16.5}, {"step": "CH3OH* → CH2OH* + H*", "rev-vdW-DF2": [-0.56, 0.69, 6.2, 7.2, 7.9], "r²SCAN+rVV10": [-0.66, 0.72, 6.0, 7.0, 7.7], "optB88-vdW": [-0.47, 0.78, 5.3, 6.4, 7.3], "RPBE": [-0.26, 0.91, 3.9, 5.3, 6.3], "bonds_at_the_saddle": "C–H 1.48 Å", "log10_prefactor": 13.3}], "(Cp)*": [{"step": "(Cp)* → CHCHCHCHCH*", "rev-vdW-DF2": [-0.53, 0.63, 6.7, 7.8, 8.6], "r²SCAN+rVV10": [-0.61, 0.65, 6.6, 7.7, 8.5], "optB88-vdW": [-0.52, 0.66, 6.4, 7.6, 8.4], "RPBE": [-0.46, 0.69, 6.2, 7.4, 8.2], "bonds_at_the_saddle": "C–C 2.00 Å", "log10_prefactor": 13.4}, {"step": "(Cp)* → cyclo[CCHCHCHCH]* + H*", "rev-vdW-DF2": [-0.31, 0.75, 6.2, 7.3, 8.2], "r²SCAN+rVV10": [-0.41, 0.75, 6.2, 7.4, 8.2], "optB88-vdW": [-0.29, 0.8, 5.7, 6.9, 7.8], "RPBE": [-0.27, 0.78, 5.9, 7.1, 8.0], "bonds_at_the_saddle": "C–H 1.51 Å", "log10_prefactor": 14.0}], "CO*": [{"step": "CO* → C* + O*", "rev-vdW-DF2": [-1.73, 0.83, 3.9, 5.4, 6.4], "r²SCAN+rVV10": [-1.88, 0.9, 3.1, 4.7, 5.8], "optB88-vdW": [-1.71, 0.82, 4.0, 5.4, 6.4], "RPBE": [-1.4, 1.03, 1.8, 3.6, 4.9], "bonds_at_the_saddle": "C–O 1.88 Å", "log10_prefactor": 12.7}, {"step": "CO* → CO(g)", "rev-vdW-DF2": [1.97, 1.97, -4.7, -1.1, 1.4], "r²SCAN+rVV10": [2.17, 2.17, -6.7, -2.8, -0.1], "optB88-vdW": [1.91, 1.91, -4.0, -0.5, 1.8], "RPBE": [1.45, 1.45, 0.9, 3.5, 5.3], "log10_prefactor": 16.2}], "NO*": [{"step": "NO* → N* + O*", "note": "Its lowest proposed path had no saddle. Any further barrier is the height of a pose on that path over the lowest one.", "rev-vdW-DF2": [-3.16, 0.0, 13.0, 13.1, 13.1], "r²SCAN+rVV10": [-3.37, 0.0, 13.0, 13.1, 13.1], "optB88-vdW": [-3.22, 0.0, 13.0, 13.1, 13.1], "RPBE": [-3.12, 0.0, 13.0, 13.1, 13.1], "log10_prefactor": 13.1}, {"step": "NO* → NO(g)", "values": "as above"}]}, "the_precursor_alone": {"about": "One dose and purge of the precursor on the clean face at 400 °C, in rev-vdW-DF2's simulation.", "gases_given_off_less_taken_up_per_nm2": {"MoCp(CO)2(NO)(g)": -2.1, "CO(g)": 1.9, "H2(g)": 0.34, "N2(g)": 0.014, "HCN(g)": 0.0063}, "left_on_each_nm2": {"O*": 2.4, "MoCpN(CO)*": 1.9, "C2*": 0.4, "C*": 0.21, "N*": 0.11}, "one_of_its_routes": "MoCp(CO)2(NO)(g) → MoCpN(CO)* + CO(g) + O*", "steps": [{"step": "MoCp(CO)2(NO)(g) → MoCp(CO)2(NO)*", "values": "as above"}, {"step": "MoCp(CO)2(NO)* → MoCpN(CO)2* + O*, with no saddle by assumption", "values": "as above"}, {"step": "MoCpN(CO)2* → MoCpN(CO)* + CO*", "values": "as above"}, {"step": "CO* → CO(g)", "values": "as above"}]}, "by_thermodynamics": {"about": "Each reactant's most favourable overall reaction by itself or with the film, whatever its rate, among the calculated solids and this network's gases, by rev-vdW-DF2's free energy at 300 °C.", "MoCp(CO)2(NO)": {"reaction": "33/2 Mo(s) + MoCp(CO)2(NO)(g) → 7 Mo2C(s) + Mo2N(s) + 3/2 MoO2(s) + 5/2 H2(g)", "electronic energy, and free energy at 200, 300 and 400 °C with each gas at 1 bar, in eV": {"rev-vdW-DF2": [-10.91, -11.78, -11.79, -11.84], "r²SCAN+rVV10": [-10.81, -11.68, -11.7, -11.74], "optB88-vdW": [-10.86, -11.73, -11.75, -11.79], "RPBE": [-6.62, -7.49, -7.5, -7.54]}, "agreement": "The functionals agree on the sign at 300 °C, where they differ by up to 4.29 eV, or 40% of its mean size."}, "CH3OH": {"reaction": "5/2 Mo(s) + CH3OH(g) → Mo2C(s) + 1/2 MoO2(s) + 2 H2(g)", "electronic energy, and free energy at 200, 300 and 400 °C with each gas at 1 bar, in eV": {"rev-vdW-DF2": [-1.41, -2.13, -2.19, -2.26], "r²SCAN+rVV10": [-1.32, -2.03, -2.09, -2.16], "optB88-vdW": [-1.53, -2.25, -2.31, -2.38], "RPBE": [-0.63, -1.35, -1.41, -1.48]}, "agreement": "The functionals agree on the sign at 300 °C, where they differ by up to 0.90 eV, or 45% of its mean size."}}, "decomposition_in_the_gas": {"method": "Single points in Gaussian bases in our DFT code, on PBE0-D3(BJ) structures, for the single steps that a search with the learned potential OrbMol-v2 found likeliest. Saddles have transition-state theory's rates, and bonds that break without one a ceiling, from rejoining at every collision. The rates are for 10 Pa of the vapour in 100 Pa of N2, and are forward ones alone, so less is lost where the products rejoin. Surfaces, chains and routes of several steps aren't counted, and can be far faster. Against 5 measured rates of silanes' and aluminium alkyls' eliminations at high pressure, the rates were off by a mean factor of 18.1 in ωB97M-V, 19.8 in PBE0-D3(BJ) and 86.0 in r²SCAN-D4. As free-energy barriers, in ωB97M-V, 8 differences between them of over 0.2 eV (0.68 on average) were 29% off, and 100% had the right sign. So ωB97M-V missed our pass mark (tenfold, with differences under 50% off and 85% right in sign). No transition metal's rate was checked, nor the slowing at low pressure. These rates aren't in the simulation.", "MoCp(CO)2(NO)": {"fastest_at_400_°C": "MoCp(CO)2(NO) → MoCp(CO)(NO) + CO", "log10 of a ceiling on the calculated channels' forward rate per second at 200, 300 and 400 °C": {"ωB97M-V": [-3.8, 0.0, 2.7], "PBE0-D3(BJ)": [-7.1, -2.7, 0.4], "r²SCAN-D4": [-8.1, -3.5, -0.3], "ωB97M(2)": [-5.1, -1.0, 1.8], "CCSD(T)": [-4.5, -0.5, 2.2]}}, "CH3OH": {"fastest_at_400_°C": "CH3OH → CH3 + OH", "log10 of a ceiling on the calculated channels' forward rate per second at 200, 300 and 400 °C": {"ωB97M-V": [-27.2, -20.1, -15.0], "PBE0-D3(BJ)": [-26.3, -19.3, -14.4], "r²SCAN-D4": [-24.5, -17.9, -13.2], "ωB97M(2)": [-27.5, -20.3, -15.2], "CCSD(T)": [-26.8, -19.7, -14.8]}}}}, "simulated_growth": {"about": "Simulated every 25 °C. Growth is the metal's atoms a nm² in the last cycle, and counts from 0.15. It's unlimited, as in chemical vapour deposition, if it's over 30 or if a dose of the precursor by itself still deposits over a quarter as much after 200 to 1,900 s of it, on the shared steps, which lack any traps or routes that this cycle's add. That deposit may then still be changing, by tenfold or more. What one reactant deposits otherwise is named at about that share, and etching is a net loss of the metal. Such rates assume an endless supply of gas. Self-limited growth needn't be saturated, since the cycle may clear the residues that stop a reactant by itself. A window is where growth is self-limited, the metal's share of the deposit is within 9 at.% of the film's, the precursor doesn't go on depositing with its residues, and no foreign solid is named. One is named only if it's favoured at the end of every dose (in unlimited growth, of the precursor's), among the elements and the incomplete set of compounds, nearly all binary, that were calculated. The face also has to hold over one atom a nm² of each of its foreign elements, even if only in whole ligands, so a solid may be favoured within a window too. Of several, the one that gains most for each of its atoms is named, though another may be more stable. Wherever growth passed those tests as self-limited, up to five cycles were also run with the precursor's dose 100 times as long, and likewise with that of any co-reactant with Al or Zn. The precursor's part of a deposit is its metal, and that co-reactant's is all the rest. Unless that part was then under 4.5 atoms a nm², or under 7.5 times the usual growth, whole runs followed with the dose 10 and 100 times as long, and one that swings gives its mean. A rise from one length to the next is steep if each usual dose's length adds over 0.15 atoms a nm², and over a quarter of the usual growth. Growth doesn't count as self-limited where that part passes 45 atoms a nm² (80 for the precursor on a metal, with a co-reactant of Si or B, or with one of Al or Zn where the precursor alone deposits under 0.15) with or after a steep rise, even if it then levels off. Where the hundredfold dose gave under 45, but over 13.5 and over 22.5 times the usual growth, a dose 1,000 times as long was run too, which counts only if its own rise is steep. All those runs start from the clean face, which a longer dose can poison sooner, so a rise can be missed. The amounts are given up to 400 °C, and not for the further runs. All four functionals put every checked deposition from a halide, a carbonyl or RuO4 too far uphill, by about half of its enthalpy's mean size, so a lack of growth, or etching, may be false even where they agree.", "doubt": "The precursor's carbon has no sink in the model's main runs, so any that stays shuts the face, and limits the growth by assumption. A lack of deposition by the precursor alone, or a window's upper end, is therefore no sign that it's stable. In the other limit, if its carbon can also become graphite with no barrier, which may be too easy, the precursor alone first goes on depositing at 575 °C in rev-vdW-DF2. Only bare C atoms and chains become graphite, so any other fragments can jam the face, and delay that by over 100 K.", "rev-vdW-DF2": {"outcomes": {"50 to 650 °C": "no growth of Mo, with solid C favoured"}, "°C": [100, 150, 200, 250, 300, 350, 400], "Mo in a cycle": [0, 0, 0, 0, 0, 0, 0], "Mo from the precursor alone, with no sink for its carbon": [0, 0, 0, 0, 0, 0, 0], "Mo from the precursor alone, if its residues can form solids, and its carbon graphite, with no barrier": [0, 0, 0, 0, 0, 0, 0], "still_changing_in_the_last_cycle": "600 °C", "C left in broken ligands by its first dose": [0, 0, 0, 0, 0.03, 0.19, 1.0], "at_400_°C_where_the_cycles_give_no_growth": {"left_on_each_nm2": {"O*": 3.2, "MoCpN(CO)*": 2.3, "C2*": 0.85, "C*": 0.31}, "most_limiting_step": "The face is still slowly filling with C, N and O, of which the doses remove less than they bring."}}, "r²SCAN+rVV10": {"outcomes": {"50 to 650 °C": "no growth of Mo, with solid C favoured"}, "°C": [100, 150, 200, 250, 300, 350, 400], "Mo in a cycle": [0, 0, 0, 0, 0, 0, 0], "Mo from the precursor alone, with no sink for its carbon": [0, 0, 0, 0, 0, 0, 0], "Mo from the precursor alone, if its residues can form solids, and its carbon graphite, with no barrier": [0, 0, 0, 0, 0, 0, 0], "C left in broken ligands by its first dose": [0, 0, 0, 0, 0.0051, 0.04, 0.24], "at_400_°C_where_the_cycles_give_no_growth": {"left_on_each_nm2": {"O*": 2.9, "MoCpN(CO)*": 2.4, "C2*": 0.21, "MoCpN(CO)2*": 0.15}}}, "optB88-vdW": {"outcomes": {"50 to 625 °C": "no growth of Mo, with solid C favoured", "650 °C": "self-limited growth, with solid C favoured"}, "°C": [100, 150, 200, 250, 300, 350, 400], "Mo in a cycle": [0, 0, 0, 0, 0, 0, 0], "Mo from the precursor alone, with no sink for its carbon": [0, 0, 0, 0, 0, 0, 0], "Mo from the precursor alone, if its residues can form solids, and its carbon graphite, with no barrier": [0, 0, 0, 0, 0, 0, 0], "C left in broken ligands by its first dose": [0, 0, 0, 0, 0.039, 0.21, 0.89], "at_400_°C_where_the_cycles_give_no_growth": {"left_on_each_nm2": {"O*": 3.3, "MoCpN(CO)*": 2.3, "C2*": 0.73, "C*": 0.39}, "most_limiting_step": "The face is still slowly filling with C, N and O, of which the doses remove less than they bring."}}, "RPBE": {"outcomes": {"50 to 650 °C": "no growth of Mo, with solid C favoured"}, "°C": [100, 150, 200, 250, 300, 350, 400], "Mo in a cycle": [0, 0, 0, 0, 0, 0, 0], "Mo from the precursor alone, with no sink for its carbon": [0, 0, 0, 0, 0, 0, 0], "Mo from the precursor alone, if its residues can form solids, and its carbon graphite, with no barrier": [0, 0, 0, 0, 0, 0, 0], "C left in broken ligands by its first dose": [0, 0, 0, 0.0097, 0.096, 0.54, 2.1], "at_400_°C_where_the_cycles_give_no_growth": {"left_on_each_nm2": {"C2*": 5.9, "O*": 3.8, "C*": 0.52, "MoCpN(CO)*": 0.36}, "most_limiting_step": "MoCpN(CO)* → MoCpN* + CO*, in the dose and purge of CH3OH. Its barrier on the bare face is 0.97 eV. Made ten times faster both ways, it raises the growth a few cycles later from 1.6e-07 to 1.6e-06, the most of 3 tried that pile up no residue. Over the last 20 of 200 more cycles the mean growth is 1.7e-06 with that haste, and 1.6e-07 without."}}, "rev-vdW-DF2, if every adsorbate crowds every other": {"50 to 650 °C": "no growth of Mo, with solid C favoured"}}, "one_simulated_cycle": {"about": "Cycle 100 of rev-vdW-DF2's simulation at 400 °C, on each nm². Only the largest amounts are given.", "doses": [{"dose": "MoCp(CO)2(NO)", "gases_given_off_less_taken_up": {}, "left_after_its_purge": {"O*": 3.2, "MoCpN(CO)*": 2.3, "C2*": 0.85, "C*": 0.31}}, {"dose": "CH3OH", "gases_given_off_less_taken_up": {}, "left_after_its_purge": {"O*": 3.2, "MoCpN(CO)*": 2.3, "C2*": 0.85, "C*": 0.31}}]}, "simulated_window_up_to_400_°C": {"rev-vdW-DF2": "none", "r²SCAN+rVV10": "none", "optB88-vdW": "none", "RPBE": "none", "agreement": "No functional has one.", "rev-vdW-DF2, if every adsorbate crowds every other": "none"}}